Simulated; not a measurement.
{"series": "Core levels after adsorption of Ti(NMe2)4 on the close-packed faces of bare metals", "what_changes": "the metal", "about": "These values are gathered from the members' own records, and the series may have further members that aren't given here. A pair of members is compared in the methods that have both. The methods disagree on it if two put it in opposite orders, each by more than any stated margin, and it's otherwise too close to tell if one is within that margin. Signs are counted likewise. A percentage is null where the mean size is within the margin. Agreement between methods doesn't show that they're right.", "quantities": [{"quantity": "Ti 2p3/2 binding energy from the Fermi level, in eV", "methods_and_checks": ["Plane-wave PAW DFT in VASP 6.6.1, as the difference of total energies with and without a core hole, corrected on a surface for the hole's periodic images. Each functional takes the same structure, which r²SCAN+rVV10 in our DFT code relaxed, mostly from a learned potential's proposal. Each element's binding energies are tied to one measured line, so the functionals' agreement on their size shows little, and it's their changes between members that test them. The runs have a frozen core, and on our test molecules r²SCAN's 2p shifts of Al, Si, P and S were on average 6 to 7% larger than all-electron PySCF's, by up to 0.6 eV, and some metals' were off by as large a share or more. A small shift whose initial- and final-state parts nearly cancel can be off by a larger one. A member with unlike atoms of an element gives the sort that its note names. Unless the quantity names an element, that atom can be of another element from one member to the next, as the one that binds comes first. Outside metals each face has its own zero, its vacuum level, so a change of binding energy between faces includes that of their potentials, and spectra wouldn't show it as it stands. Members can differ in their site and coverage, and their own records have the known errors."], "members": [{"member": "bare Al(111)", "note": "2p3/2 of Ti in Ti(NMe2)4, bonded to 4 N, and to 2 Al of the surface; its own record has a doubt; its sort is unchecked against measurements. The runs have no spin, and for such a Ti cases with and without spin compare poorly.", "RPBE": 455.12, "PBEsol": 455.08}, {"member": "bare Cu(111)", "note": "2p3/2 of Ti in Ti(NMe2)4, bonded to 4 N, and to Cu of the surface; its own record has a doubt; its sort is unchecked against measurements. The runs have no spin, and for such a Ti cases with and without spin compare poorly.", "RPBE": 455.42, "PBEsol": 455.34}, {"member": "bare Mo(110)", "note": "2p3/2 of Ti in Ti(NMe2)4, bonded to 4 N, and to Mo of the surface; its own record has a doubt; its sort is unchecked against measurements. The runs have no spin, and for such a Ti cases with and without spin compare poorly.", "RPBE": 454.76, "PBEsol": 454.73}, {"member": "bare Ru(0001)", "note": "2p3/2 of Ti in Ti(NMe2)4, bonded to 4 N, and to Ru of the surface; its own record has a doubt; its sort is unchecked against measurements. The runs have no spin, and for such a Ti cases with and without spin compare poorly.", "RPBE": 454.93, "PBEsol": 454.87}, {"member": "bare W(110)", "note": "2p3/2 of Ti in Ti(NMe2)4, bonded to 4 N; its own record has a doubt; its sort is unchecked against measurements. The runs have no spin, and for such a Ti cases with and without spin compare poorly.", "RPBE": 454.73, "PBEsol": 454.69}, {"member": "bare Ir(111)", "note": "2p3/2 of Ti in Ti(NMe2)4, bonded to 4 N, and to Ir of the surface; its own record has a doubt; its sort is unchecked against measurements. The runs have no spin, and for such a Ti cases with and without spin compare poorly.", "RPBE": 455.11, "PBEsol": 455.04}]}, {"quantity": "shift from free Ti(NMe2)4's Ti bonded to 4 N, in eV", "methods_and_checks": ["Plane-wave PAW DFT in VASP 6.6.1, as the difference of total energies with and without a core hole, corrected on a surface for the hole's periodic images. Each functional takes the same structure, which r²SCAN+rVV10 in our DFT code relaxed, mostly from a learned potential's proposal. Each element's binding energies are tied to one measured line, so the functionals' agreement on their size shows little, and it's their changes between members that test them. The runs have a frozen core, and on our test molecules r²SCAN's 2p shifts of Al, Si, P and S were on average 6 to 7% larger than all-electron PySCF's, by up to 0.6 eV, and some metals' were off by as large a share or more. A small shift whose initial- and final-state parts nearly cancel can be off by a larger one. A member with unlike atoms of an element gives the sort that its note names. Unless the quantity names an element, that atom can be of another element from one member to the next, as the one that binds comes first. Outside metals each face has its own zero, its vacuum level, so a change of binding energy between faces includes that of their potentials, and spectra wouldn't show it as it stands. Members can differ in their site and coverage, and their own records have the known errors."], "members": [{"member": "bare Al(111)", "note": "2p3/2 of Ti in Ti(NMe2)4, bonded to 4 N, and to 2 Al of the surface; counted from free Ti(NMe2)4's Ti bonded to 4 N; its own record has a doubt; its sort is unchecked against measurements. The runs have no spin, and for such a Ti cases with and without spin compare poorly.", "RPBE": -1.31, "PBEsol": -1.13}, {"member": "bare Cu(111)", "note": "2p3/2 of Ti in Ti(NMe2)4, bonded to 4 N, and to Cu of the surface; counted from free Ti(NMe2)4's Ti bonded to 4 N; its own record has a doubt; its sort is unchecked against measurements. The runs have no spin, and for such a Ti cases with and without spin compare poorly.", "RPBE": -0.36, "PBEsol": -0.05}, {"member": "bare Mo(110)", "note": "2p3/2 of Ti in Ti(NMe2)4, bonded to 4 N, and to Mo of the surface; counted from free Ti(NMe2)4's Ti bonded to 4 N; its own record has a doubt; its sort is unchecked against measurements. The runs have no spin, and for such a Ti cases with and without spin compare poorly.", "RPBE": -1.19, "PBEsol": -0.83}, {"member": "bare Ru(0001)", "note": "2p3/2 of Ti in Ti(NMe2)4, bonded to 4 N, and to Ru of the surface; counted from free Ti(NMe2)4's Ti bonded to 4 N; its own record has a doubt; its sort is unchecked against measurements. The runs have no spin, and for such a Ti cases with and without spin compare poorly.", "RPBE": -0.6, "PBEsol": -0.26}, {"member": "bare W(110)", "note": "2p3/2 of Ti in Ti(NMe2)4, bonded to 4 N; counted from free Ti(NMe2)4's Ti bonded to 4 N; its own record has a doubt; its sort is unchecked against measurements. The runs have no spin, and for such a Ti cases with and without spin compare poorly.", "RPBE": -0.99, "PBEsol": -0.7}, {"member": "bare Ir(111)", "note": "2p3/2 of Ti in Ti(NMe2)4, bonded to 4 N, and to Ir of the surface; counted from free Ti(NMe2)4's Ti bonded to 4 N; its own record has a doubt; its sort is unchecked against measurements. The runs have no spin, and for such a Ti cases with and without spin compare poorly.", "RPBE": 0.07, "PBEsol": 0.38}]}, {"quantity": "N 1s binding energy from the Fermi level, in eV", "methods_and_checks": ["Plane-wave PAW DFT in VASP 6.6.1, as the difference of total energies with and without a core hole, corrected on a surface for the hole's periodic images. Each functional takes the same structure, which r²SCAN+rVV10 in our DFT code relaxed, mostly from a learned potential's proposal. Each element's binding energies are tied to one measured line, so the functionals' agreement on their size shows little, and it's their changes between members that test them. The runs have a frozen core, and on our test molecules r²SCAN's 2p shifts of Al, Si, P and S were on average 6 to 7% larger than all-electron PySCF's, by up to 0.6 eV, and some metals' were off by as large a share or more. A small shift whose initial- and final-state parts nearly cancel can be off by a larger one. A member with unlike atoms of an element gives the sort that its note names. Unless the quantity names an element, that atom can be of another element from one member to the next, as the one that binds comes first. Outside metals each face has its own zero, its vacuum level, so a change of binding energy between faces includes that of their potentials, and spectra wouldn't show it as it stands. Members can differ in their site and coverage, and their own records have the known errors."], "members": [{"member": "bare Al(111)", "note": "1s of N in Ti(NMe2)4, bonded to 2 C and Ti, and to Al of the surface; its own record has a doubt; its sort is unchecked against measurements", "r²SCAN": 398.6, "RPBE": 398.58, "PBEsol": 398.75}, {"member": "bare Cu(111)", "note": "1s of N in Ti(NMe2)4, bonded to 2 C and Ti, and to Cu of the surface; its sort is unchecked against measurements", "r²SCAN": 398.4, "RPBE": 398.43, "PBEsol": 398.53}, {"member": "bare Mo(110)", "note": "1s of N in Ti(NMe2)4, bonded to 2 C and Ti, and to Mo of the surface; its sort is unchecked against measurements", "r²SCAN": 398.64, "RPBE": 398.64, "PBEsol": 398.79}, {"member": "bare Ru(0001)", "note": "1s of N in Ti(NMe2)4, bonded to 2 C and Ti, and to Ru of the surface; its sort is unchecked against measurements", "r²SCAN": 398.65, "RPBE": 398.65, "PBEsol": 398.79}, {"member": "bare W(110)", "note": "1s of N in Ti(NMe2)4, bonded to 2 C and Ti, and to W of the surface; its sort is unchecked against measurements", "r²SCAN": 398.64, "RPBE": 398.66, "PBEsol": 398.81}, {"member": "bare Ir(111)", "note": "1s of N in Ti(NMe2)4, bonded to 2 C and Ti, and to Ir of the surface; its sort is unchecked against measurements", "r²SCAN": 398.67, "RPBE": 398.7, "PBEsol": 398.85}], "agreement": {"margin": 0.1, "all methods": {"on_each_member's_sign": {"agree": 6, "disagree": 0}, "on_each_pair's_order": {"agree": 5, "disagree": 0, "too_close_to_tell": 10}}, "RPBE against r²SCAN": {"on_each_member's_sign": {"agree": 6, "disagree": 0}, "on_each_pair's_order": {"agree": 5, "disagree": 0, "too_close_to_tell": 10}, "mean_difference": 0.01, "mean_absolute_difference_as_percent_of_the_mean_size": 0.0, "mean_absolute_difference_in_changes_between_members_as_percent_of_their_mean_size": 24.0}, "PBEsol against r²SCAN": {"on_each_member's_sign": {"agree": 6, "disagree": 0}, "on_each_pair's_order": {"agree": 5, "disagree": 0, "too_close_to_tell": 10}, "mean_difference": 0.153, "mean_absolute_difference_as_percent_of_the_mean_size": 0.0, "mean_absolute_difference_in_changes_between_members_as_percent_of_their_mean_size": 22.7}}}, {"quantity": "shift from free Ti(NMe2)4's N bonded to 2 C and Ti, in eV", "methods_and_checks": ["Plane-wave PAW DFT in VASP 6.6.1, as the difference of total energies with and without a core hole, corrected on a surface for the hole's periodic images. Each functional takes the same structure, which r²SCAN+rVV10 in our DFT code relaxed, mostly from a learned potential's proposal. Each element's binding energies are tied to one measured line, so the functionals' agreement on their size shows little, and it's their changes between members that test them. The runs have a frozen core, and on our test molecules r²SCAN's 2p shifts of Al, Si, P and S were on average 6 to 7% larger than all-electron PySCF's, by up to 0.6 eV, and some metals' were off by as large a share or more. A small shift whose initial- and final-state parts nearly cancel can be off by a larger one. A member with unlike atoms of an element gives the sort that its note names. Unless the quantity names an element, that atom can be of another element from one member to the next, as the one that binds comes first. Outside metals each face has its own zero, its vacuum level, so a change of binding energy between faces includes that of their potentials, and spectra wouldn't show it as it stands. Members can differ in their site and coverage, and their own records have the known errors."], "members": [{"member": "bare Al(111)", "note": "1s of N in Ti(NMe2)4, bonded to 2 C and Ti, and to Al of the surface; counted from free Ti(NMe2)4's N bonded to 2 C and Ti; its own record has a doubt; its sort is unchecked against measurements", "r²SCAN": -0.16, "RPBE": -0.22, "PBEsol": -0.15}, {"member": "bare Cu(111)", "note": "1s of N in Ti(NMe2)4, bonded to 2 C and Ti, and to Cu of the surface; counted from free Ti(NMe2)4's N bonded to 2 C and Ti; its sort is unchecked against measurements", "r²SCAN": 0.42, "RPBE": 0.27, "PBEsol": 0.45}, {"member": "bare Mo(110)", "note": "1s of N in Ti(NMe2)4, bonded to 2 C and Ti, and to Mo of the surface; counted from free Ti(NMe2)4's N bonded to 2 C and Ti; its sort is unchecked against measurements", "r²SCAN": 0.44, "RPBE": 0.32, "PBEsol": 0.53}, {"member": "bare Ru(0001)", "note": "1s of N in Ti(NMe2)4, bonded to 2 C and Ti, and to Ru of the surface; counted from free Ti(NMe2)4's N bonded to 2 C and Ti; its sort is unchecked against measurements", "r²SCAN": 0.86, "RPBE": 0.75, "PBEsol": 0.97}, {"member": "bare W(110)", "note": "1s of N in Ti(NMe2)4, bonded to 2 C and Ti, and to W of the surface; counted from free Ti(NMe2)4's N bonded to 2 C and Ti; its sort is unchecked against measurements", "r²SCAN": 0.72, "RPBE": 0.58, "PBEsol": 0.73}, {"member": "bare Ir(111)", "note": "1s of N in Ti(NMe2)4, bonded to 2 C and Ti, and to Ir of the surface; counted from free Ti(NMe2)4's N bonded to 2 C and Ti; its sort is unchecked against measurements", "r²SCAN": 1.4, "RPBE": 1.29, "PBEsol": 1.49}], "agreement": {"margin": 0.1, "all methods": {"on_each_member's_sign": {"agree": 6, "disagree": 0}, "on_each_pair's_order": {"agree": 14, "disagree": 0, "too_close_to_tell": 1}}, "RPBE against r²SCAN": {"on_each_member's_sign": {"agree": 6, "disagree": 0}, "on_each_pair's_order": {"agree": 14, "disagree": 0, "too_close_to_tell": 1}, "mean_difference": -0.115, "mean_absolute_difference_as_percent_of_the_mean_size": 17.2, "mean_absolute_difference_in_changes_between_members_as_percent_of_their_mean_size": 5.9}, "PBEsol against r²SCAN": {"on_each_member's_sign": {"agree": 6, "disagree": 0}, "on_each_pair's_order": {"agree": 14, "disagree": 0, "too_close_to_tell": 1}, "mean_difference": 0.0567, "mean_absolute_difference_as_percent_of_the_mean_size": 8.5, "mean_absolute_difference_in_changes_between_members_as_percent_of_their_mean_size": 8.5}}}, {"quantity": "C 1s binding energy from the Fermi level, in eV", "methods_and_checks": ["Plane-wave PAW DFT in VASP 6.6.1, as the difference of total energies with and without a core hole, corrected on a surface for the hole's periodic images. Each functional takes the same structure, which r²SCAN+rVV10 in our DFT code relaxed, mostly from a learned potential's proposal. Each element's binding energies are tied to one measured line, so the functionals' agreement on their size shows little, and it's their changes between members that test them. The runs have a frozen core, and on our test molecules r²SCAN's 2p shifts of Al, Si, P and S were on average 6 to 7% larger than all-electron PySCF's, by up to 0.6 eV, and some metals' were off by as large a share or more. A small shift whose initial- and final-state parts nearly cancel can be off by a larger one. A member with unlike atoms of an element gives the sort that its note names. Unless the quantity names an element, that atom can be of another element from one member to the next, as the one that binds comes first. Outside metals each face has its own zero, its vacuum level, so a change of binding energy between faces includes that of their potentials, and spectra wouldn't show it as it stands. Members can differ in their site and coverage, and their own records have the known errors."], "members": [{"member": "bare Al(111)", "note": "1s of C in Ti(NMe2)4, bonded to 3 H and N; its own record has a doubt; its sort is unchecked against measurements", "r²SCAN": 285.8, "RPBE": 285.74, "PBEsol": 285.73}, {"member": "bare Cu(111)", "note": "1s of C in Ti(NMe2)4, bonded to 3 H and N; its sort is unchecked against measurements", "r²SCAN": 285.69, "RPBE": 285.67, "PBEsol": 285.59}, {"member": "bare Mo(110)", "note": "1s of C in Ti(NMe2)4, bonded to 3 H and N; its own record has a doubt; its sort is unchecked against measurements. With a hole in every cell the work function is under 2 eV, so the species probably draws too many electrons.", "r²SCAN": 286.29, "RPBE": 286.18, "PBEsol": 286.18}, {"member": "bare Ru(0001)", "note": "1s of C in Ti(NMe2)4, bonded to 3 H and N; its sort is unchecked against measurements", "r²SCAN": 285.44, "RPBE": 285.36, "PBEsol": 285.31}, {"member": "bare W(110)", "note": "1s of C in Ti(NMe2)4, bonded to 3 H and N; its own record has a doubt; its sort is unchecked against measurements. With a hole in every cell the work function is under 2 eV, so the species probably draws too many electrons.", "r²SCAN": 286.17, "RPBE": 286.1, "PBEsol": 286.1}, {"member": "bare Ir(111)", "note": "1s of C in Ti(NMe2)4, bonded to 3 H and N; its sort is unchecked against measurements", "r²SCAN": 285.22, "RPBE": 285.2, "PBEsol": 285.15}], "agreement": {"margin": 0.1, "all methods": {"on_each_member's_sign": {"agree": 6, "disagree": 0}, "on_each_pair's_order": {"agree": 13, "disagree": 0, "too_close_to_tell": 2}}, "RPBE against r²SCAN": {"on_each_member's_sign": {"agree": 6, "disagree": 0}, "on_each_pair's_order": {"agree": 13, "disagree": 0, "too_close_to_tell": 2}, "mean_difference": -0.06, "mean_absolute_difference_as_percent_of_the_mean_size": 0.0, "mean_absolute_difference_in_changes_between_members_as_percent_of_their_mean_size": 8.4}, "PBEsol against r²SCAN": {"on_each_member's_sign": {"agree": 6, "disagree": 0}, "on_each_pair's_order": {"agree": 14, "disagree": 0, "too_close_to_tell": 1}, "mean_difference": -0.0917, "mean_absolute_difference_as_percent_of_the_mean_size": 0.0, "mean_absolute_difference_in_changes_between_members_as_percent_of_their_mean_size": 5.9}}}, {"quantity": "shift from free Ti(NMe2)4's C bonded to 3 H and N, in eV", "methods_and_checks": ["Plane-wave PAW DFT in VASP 6.6.1, as the difference of total energies with and without a core hole, corrected on a surface for the hole's periodic images. Each functional takes the same structure, which r²SCAN+rVV10 in our DFT code relaxed, mostly from a learned potential's proposal. Each element's binding energies are tied to one measured line, so the functionals' agreement on their size shows little, and it's their changes between members that test them. The runs have a frozen core, and on our test molecules r²SCAN's 2p shifts of Al, Si, P and S were on average 6 to 7% larger than all-electron PySCF's, by up to 0.6 eV, and some metals' were off by as large a share or more. A small shift whose initial- and final-state parts nearly cancel can be off by a larger one. A member with unlike atoms of an element gives the sort that its note names. Unless the quantity names an element, that atom can be of another element from one member to the next, as the one that binds comes first. Outside metals each face has its own zero, its vacuum level, so a change of binding energy between faces includes that of their potentials, and spectra wouldn't show it as it stands. Members can differ in their site and coverage, and their own records have the known errors."], "members": [{"member": "bare Al(111)", "note": "1s of C in Ti(NMe2)4, bonded to 3 H and N; counted from free Ti(NMe2)4's C bonded to 3 H and N (the mean of 8 such atoms, at 290.83 eV in r²SCAN, which lie from 290.77 to 290.88); its own record has a doubt; its sort is unchecked against measurements", "r²SCAN": -0.96, "RPBE": -1.04, "PBEsol": -0.97}, {"member": "bare Cu(111)", "note": "1s of C in Ti(NMe2)4, bonded to 3 H and N; counted from free Ti(NMe2)4's C bonded to 3 H and N (the mean of 8 such atoms, at 290.83 eV in r²SCAN, which lie from 290.77 to 290.88); its sort is unchecked against measurements", "r²SCAN": -0.28, "RPBE": -0.47, "PBEsol": -0.29}, {"member": "bare Mo(110)", "note": "1s of C in Ti(NMe2)4, bonded to 3 H and N; counted from free Ti(NMe2)4's C bonded to 3 H and N (the mean of 8 such atoms, at 290.83 eV in r²SCAN, which lie from 290.77 to 290.88); its own record has a doubt; its sort is unchecked against measurements. With a hole in every cell the work function is under 2 eV, so the species probably draws too many electrons.", "r²SCAN": 0.09, "RPBE": -0.12, "PBEsol": 0.12}, {"member": "bare Ru(0001)", "note": "1s of C in Ti(NMe2)4, bonded to 3 H and N; counted from free Ti(NMe2)4's C bonded to 3 H and N (the mean of 8 such atoms, at 290.83 eV in r²SCAN, which lie from 290.77 to 290.88); its sort is unchecked against measurements", "r²SCAN": -0.34, "PBEsol": -0.32}, {"member": "bare W(110)", "note": "1s of C in Ti(NMe2)4, bonded to 3 H and N; counted from free Ti(NMe2)4's C bonded to 3 H and N (the mean of 8 such atoms, at 290.83 eV in r²SCAN, which lie from 290.77 to 290.88); its own record has a doubt; its sort is unchecked against measurements. With a hole in every cell the work function is under 2 eV, so the species probably draws too many electrons.", "r²SCAN": 0.26, "RPBE": 0.04, "PBEsol": 0.22}, {"member": "bare Ir(111)", "note": "1s of C in Ti(NMe2)4, bonded to 3 H and N; counted from free Ti(NMe2)4's C bonded to 3 H and N (the mean of 8 such atoms, at 290.83 eV in r²SCAN, which lie from 290.77 to 290.88); its sort is unchecked against measurements", "r²SCAN": -0.04, "PBEsol": -0.01}]}, {"quantity": "shift from the substrate's own line, of a surface atom that the species has changed, in eV", "methods_and_checks": ["Plane-wave PAW DFT in VASP 6.6.1, as the difference of total energies with and without a core hole, corrected on a surface for the hole's periodic images. Each functional takes the same structure, which r²SCAN+rVV10 in our DFT code relaxed, mostly from a learned potential's proposal. Each element's binding energies are tied to one measured line, so the functionals' agreement on their size shows little, and it's their changes between members that test them. The runs have a frozen core, and on our test molecules r²SCAN's 2p shifts of Al, Si, P and S were on average 6 to 7% larger than all-electron PySCF's, by up to 0.6 eV, and some metals' were off by as large a share or more. A small shift whose initial- and final-state parts nearly cancel can be off by a larger one. A member with unlike atoms of an element gives the sort that its note names. Unless the quantity names an element, that atom can be of another element from one member to the next, as the one that binds comes first. Outside metals each face has its own zero, its vacuum level, so a change of binding energy between faces includes that of their potentials, and spectra wouldn't show it as it stands. Members can differ in their site and coverage, and their own records have the known errors."], "members": [{"member": "bare Al(111)", "note": "2p3/2 of surface Al bonded to 6 Al, and to N of the species; its own record has a doubt; its sort is unchecked against measurements", "r²SCAN": 0.27, "RPBE": 0.3, "PBEsol": 0.29}, {"member": "bare Cu(111)", "note": "2p3/2 of surface Cu bonded to 9 Cu, and to N of the species; its sort is unchecked against measurements", "r²SCAN": -0.22, "RPBE": -0.22, "PBEsol": -0.23}, {"member": "bare Mo(110)", "note": "3d5/2 of surface Mo bonded to 10 Mo, and to N and Ti of the species; its sort is unchecked against measurements", "r²SCAN": -0.16, "RPBE": -0.18, "PBEsol": -0.18}, {"member": "bare Ru(0001)", "note": "3d5/2 of surface Ru bonded to 9 Ru, and to N and Ti of the species; its sort is unchecked against measurements", "r²SCAN": -0.19, "RPBE": -0.18, "PBEsol": -0.17}, {"member": "bare W(110)", "note": "4f7/2 of surface W bonded to 10 W, and to N of the species; its sort is unchecked against measurements", "r²SCAN": -0.1, "RPBE": -0.1, "PBEsol": -0.09}, {"member": "bare Ir(111)", "note": "4f7/2 of surface Ir bonded to 9 Ir, and to N of the species; its sort is unchecked against measurements", "r²SCAN": -0.12, "RPBE": -0.13, "PBEsol": -0.12}], "agreement": {"margin": 0.1, "all methods": {"on_each_member's_sign": {"agree": 5, "disagree": 0, "too_close_to_tell": 1}, "on_each_pair's_order": {"agree": 6, "disagree": 0, "too_close_to_tell": 9}}, "RPBE against r²SCAN": {"on_each_member's_sign": {"agree": 5, "disagree": 0, "too_close_to_tell": 1}, "on_each_pair's_order": {"agree": 6, "disagree": 0, "too_close_to_tell": 9}, "mean_difference": 0.00167, "mean_absolute_difference_as_percent_of_the_mean_size": 6.6, "mean_absolute_difference_in_changes_between_members_as_percent_of_their_mean_size": 11.2}, "PBEsol against r²SCAN": {"on_each_member's_sign": {"agree": 5, "disagree": 0, "too_close_to_tell": 1}, "on_each_pair's_order": {"agree": 6, "disagree": 0, "too_close_to_tell": 9}, "mean_difference": 0.00333, "mean_absolute_difference_as_percent_of_the_mean_size": 7.5, "mean_absolute_difference_in_changes_between_members_as_percent_of_their_mean_size": 10.9}}}]}